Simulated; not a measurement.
{"formula": "WFePt2", "space_group": "P4/mmm", "property": "magnetic ground state among collinear orders", "method": {"name": "r²SCAN", "program": "dft", "known_error": "On metals of V to Ni other than oxides and halides in our tests, it told rightly whether a magnet has a net moment or is an antiferromagnet in 82 of 96, made strong magnets' net moments 14% too large on average, and gave moments to 13 of 22 that have no magnetic order. Its competing phases and elements may have used any of our builds. Put on one zero, their energies agreed within 0.13 meV per atom in nine of ten, but about one magnetic run in fifty ended in another state."}, "notes": ["The moments are spins alone, and a site's is that within a sphere whose radius is about 0.4 of its atom's shortest bond.", "The values with spin–orbit coupling rest on a further run, with no atom moved and the spins started along c. All the others leave it out.", "r²SCAN puts the magnetic metals Cr, Fe and Co too low in energy beside many of their compounds, so one that has been made can seem unstable, most of all where that element is among its competing phases.", "Plain r²SCAN's moments in the antiferromagnetic metals that we tested were about right where the measured ones are large, but 1 to 2 μB too high where those are about 2 μB or less. Plain r²SCAN also gives moments, small or large, to many metals that have no magnetic order."], "caution": "Some of these results are doubtful; see the notes after them.", "structure": {"cell": {"a": 2.731, "c": 7.837}, "sites": [["W", "1a", 0, 0, 0], ["Fe", "1b", 0, 0, 0.5], ["Pt", "2h", 0.5, 0.5, 0.2544]], "relaxed_in": "r²SCAN", "starting_structure": "a calculated one from the Alexandria database"}, "values": {"magnetic_order": "antiferromagnetic", "kind_of_order_is_decided_in_this_method": true, "net_moment_μB_per_formula_unit": 0.0, "site_moments_μB": {"Fe": [3.28, -3.28], "Pt": [0.2, -0.2]}, "with_spin_orbit": {"sizes_of_spin_moments_μB": {"Fe": 3.27, "Pt": 0.19}}, "without_it_on_the_same_k_points": {"sizes_of_spin_moments_μB": {"Fe": 3.29, "Pt": 0.2}}, "list_of_orders": [{"order": "the ground state's order (spins opposed in none of the Fe–Fe pairs at 2.73 Å and all at 7.82 Å)", "energy_meV_per_magnetic_atom": -11.0}, {"order": "spins opposed in none of the Fe–Fe pairs at 2.73 Å and half at 7.82 Å", "energy_meV_per_magnetic_atom": -8.4}, {"order": "parallel spins", "energy_meV_per_magnetic_atom": 0}, {"order": "spins opposed in 1/4 of the Fe–Fe pairs at 2.73 Å and none at 7.82 Å", "energy_meV_per_magnetic_atom": 112}, {"order": "spins opposed in all of the Fe–Fe pairs at 2.73 Å and all at 7.82 Å", "energy_meV_per_magnetic_atom": 292}]}, "ground_state": {"method": "r²SCAN", "program": "dft", "energy_above_hull_meV_per_atom": 21}, "notes_on_the_results": {"notes": ["By their coarse meshes of k-points, the list's energies can be several meV off.", "Spins are parallel out to 7.72 Å, and opposed in all of the Fe–Fe pairs at 7.84 Å and in none at 8.19 Å. The spins form alternating (001) layers, 7.8 Å apart.", "This is the lowest state found from 11 collinear starts. The list's distances and energies, per Fe, are from rougher runs with fewer k-points, on the structure relaxed from parallel spins. With the two compared states relaxed and with the full k-points, this state lies 10.2 meV per Fe below parallel spins. The list leaves out further states, from +144 up."]}}